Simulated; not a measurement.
{"formula": "Ba4AuIn2", "space_group": "I4/mmm", "property": "orbital make-up of the electronic states", "method": {"name": "r²SCAN, with Löwdin's projections of the states", "program": "our DFT code", "known_error": "In our tests on 61 crystals, our DFT code and VASP agreed within 0.05 eV on a centre and 1 point on a share nine times in ten, but another choice of orbitals often changes a share by 10 to 60% of itself, and typically moves a centre by 0.1 eV, or by 0.3 for an early metal's d and 0.7 for a metal's p."}, "notes": ["Our DFT code projects the states on free atoms' orbitals, made orthogonal by Löwdin's method, and our own script averages over energy, so counts and shares are approximate.", "A shell's centre is the mean energy of the middle 80% of its filled states, over all its element's atoms, and its marks are the means around their 10% and 90% points. Its count includes its share of the bonds, so a formally empty shell has one too.", "Energies are from the Fermi level, and states are counted down to −12 eV, or −17 for Ba 5p, In 5s and In 5p. A shell may have gaps between its marks, so its centre is a mean and needn't be a level. Weight in a distant band can pull a mark far out, and the centre too.", "Densities of states are of both spins, and are converged to about 5%, except beside narrow peaks and in dips. Those at the Fermi level are averaged over about 0.1 eV, so beside a steep edge they take in its tail.", "The rest of the states lies in shells that aren't named, such as most elements' outer s, or in no orbital, as between the atoms. Most metals' empty p shells aren't projected on, so their neighbours' counts and shares take in part of that weight.", "The empty d shell of Ba is projected on for the shares, and not for the counts.", "The d shell of Ba is wide enough to take in part of the neighbours' states, so its weight at the Fermi level can be too high.", "These states are calculated without spin–orbit coupling, which would split Au 5d, Ba 5p and In 5p."], "caution": "The crystal's structure or ground state is in some doubt; see the notes after the results.", "values": {"filled_shells": {"Ba 5p": {"electrons_per_atom": 6.0, "centre_eV": -14.34, "lower_mark_eV": -14.7, "upper_mark_eV": -14.1}, "Au 5d": {"electrons_per_atom": 9.9, "centre_eV": -4.49, "lower_mark_eV": -4.6, "upper_mark_eV": -4.4}, "In 5s": {"electrons_per_atom": 1.7, "centre_eV": -4.94, "lower_mark_eV": -5.8, "upper_mark_eV": -3.2}, "In 5p": {"electrons_per_atom": 2.8, "centre_eV": -0.93, "lower_mark_eV": -4.8, "upper_mark_eV": -0.2}}, "states_at_the_fermi_level_per_eV_per_atom": 0.71, "mean_states_per_eV_per_atom_in_ranges_from_the_fermi_level": {"−1.5 to 0 eV": 0.78, "−0.3 to 0 eV": 0.79, "0 to 0.3 eV": 0.86, "0 to 1.5 eV": 0.85}, "shares_at_the_fermi_level_percent": {"Ba 5d": 51, "In 5p": 32, "In 5s": 2, "Au 5d": 1, "the rest": 15}, "states_at_the_fermi_level_per_eV_per_atom_of_its_element": {"Ba 5d": 0.64, "Au 5d": 0.028, "In 5s": 0.038, "In 5p": 0.79}}, "structure": {"cell": {"a": 5.702, "c": 17.366}, "sites": [["Ba", "8g", 0, 0.5, 0.1201], ["Au", "2a", 0, 0, 0], ["In", "4e", 0, 0, 0.2529]], "relaxed_in": "r²SCAN", "starting_structure": "a calculated one from the Alexandria database"}, "ground_state": {"method": "r²SCAN", "program": "our DFT code", "energy_above_hull_meV_per_atom": 62, "magnetic_order": "ferromagnetic", "kind_of_order_is_decided_in_this_method": false}, "notes_on_the_results": {"notes": ["Within 1.5 eV of the Fermi level the density of states, per eV and atom and averaged over about 0.1 eV, is highest (1.16) at +0.80 eV. It stays above half of that from −1.43 to +1.03 eV. Within 1.5 eV of the Fermi level it is lowest (0.48) at +1.15 eV.", "The remaining notes are on the crystal's structure and ground state.", "The magnetic order is undecided, since a rougher run with opposed spins, which are slight within the atomic spheres, ended near or below parallel spins and wasn't followed up. DFT often gives a metal weak moments that the real one lacks, so this one's may not be real."]}, "run_times": {"this_property": ["Our DFT code, r²SCAN single point with density of states, 2 runs (7 atoms, 7×7×7 k-mesh, 12×12×12 k-mesh for the density of states, spin-polarised): 54 to 55 s each on 16 vCPUs (AMD EPYC).", "Of these, the runs added for the analysis of the shells (methods run: r²SCAN) used 15 vCPU-minutes.", "Of these, the runs added for the analysis of the Fermi level (methods run: r²SCAN) used 14 vCPU-minutes.", "A calculation may also rest on runs that weren't added for it."]}}